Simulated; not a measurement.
{"property": "capture of carriers at a defect's level", "host": "β-Ga₂O₃", "formula": "Ga2O3", "space_group": "C2/m", "defect": "Hf on a site of Ga next to a vacancy of Ga", "symbol": "Hf_Ga–v_Ga", "level": "(-1/-2)", "lies_on": "site 1 of Ga's 2 kinds (4 O at a mean 1.84 Å in the crystal) and site 1 of Ga's 2 kinds (4 O at a mean 1.84 Å in the crystal)", "method": "Every value is calculated by DFT, and not measured, in our plane-wave PAW DFT code. Each is under its method's name: the screened hybrid HSE06; DD-r²SCAN, which is r²SCAN with a share of 1/ε∞ = 0.265 of unscreened exact exchange; the middle-range hybrid HISS; or plain r²SCAN, whose gap is too narrow. The cell has 170 sites, on r²SCAN's lattice, with one mean-value k-point and smooth cutoffs centred on 510 eV (HSE06 and HISS) and 540 eV (DD-r²SCAN and r²SCAN). Each charge's start came from a search of many sites, shapes and spins in r²SCAN and HSE06, on an earlier build, or from further HSE06 relaxations that bettered it. HSE06 relaxed those starts. To find two states that a downhill path joins, one charge's structure is then given the other charge and relaxed. Each method relaxed both states at those spins, and followed each along the line through the minima, with closed shells kept unpolarised. Lower electronic states were searched for at both minima's structures, and not at the other points. The points take a looser SCF tolerance than the default, which moved a test's energy by under 0.2 meV. Where the carrier leaves its orbital on the defect, the difference of the two curves is extended as a straight line. Levels have Kumagai and Oba's correction (Phys. Rev. B 89, 195205), and count from that method's own band edges. The ions beyond the cell are added, as a second vibration that a point charge displaces, to the relaxation energies, Huang–Rhys factors, light, barriers and cross-sections. Cross-sections follow Alkauskas, Yan and Van de Walle (Phys. Rev. B 90, 075202), on each method's anharmonic curves. All take HSE06's electron–phonon coupling with the bands within 26 meV of the edge, uncorrected for the cell's charge, and a point charge's Sommerfeld factor at HSE06's harmonic mean mass. That analysis is by our own code. There is no spin–orbit coupling, dispersion term, vibrational entropy or narrowing of the gap by vibrations.", "lab_check": {"result": "This kind missed most of the marks that were set before it was compared with measurements. Only its levels passed. The figures are HSE06's, mostly for Si, Ge and GaN, and no gate oxide or silicon nitride was checked.", "levels": "Passed in HSE06 and DD-r²SCAN, and missed in the other two. 55 of 57 were found, and missed by 0.13 eV on average (10% of the gap), and by up to 0.67. DD-r²SCAN's missed by 0.13, HISS's by 0.18 and r²SCAN's by 0.28. Differences within a host missed by 0.14 eV, which is 90% of their mean size, though those over 0.2 eV had the right sign in 93% of pairs. The only three in oxides (Ga₂O₃ and ZnO) were all about 0.4 eV too shallow (34 to 71% of their depth). HSE06's gaps of GaN and AlN are 8% too narrow, and the other hybrids' 5 to 16% too wide. Oxides' gaps may be further off.", "relaxation_energies": "Missed. 20 were too large by 0.17 eV on average (53% of the measured mean), as an offset and not a factor, and the other hybrids' were larger still. In GaN about 0.07 eV of that comes from how the measured ones are defined. Changes within a host were good to 28%, and those over 0.1 eV had the right sign in 96% of pairs. Ten phonon energies were 37% too low, largely as they leave out the ions beyond the cell.", "light": "Missed. All 16 energies were too low, by 0.45 eV on average (17%; DD-r²SCAN's missed by 12% and HISS's by 11%) and by up to 1.3 in ZnO, though changes over 0.2 eV within a host all had the right sign. Ten widths in GaN were within 11% on average, but their order was unreliable.", "cross_sections": "Missed badly. 30 of 44 got a value. The 16 that release under three times their relaxation energy were off by a median factor of 10, and by up to 10⁵. The other 14 were off by a median factor of about 6,000, and by up to 10¹⁰ or more, nearly all too low, as were all 7 at attractive centres.", "barriers": "Missed. The cross-sections' own had a value for only 11, which missed by 0.02 eV on average, or as much as their size. Of the 16 classical barriers on the curves, 8 were under 0.1 eV, and the rest were 0.12 to 2.3 eV. So a high barrier or a small cross-section here doesn't show that the real capture is slow."}, "known_error": "A random sample, of 69 levels of 25 defects, was repeated in HSE06 in a cell about twice as large, at one k-point. In gaps over 2 eV the levels moved by 0.3% of the gap on average, the relaxation energies by 1.5% of their mean and the barriers by 5% of theirs. In narrower gaps those were 1.3%, 7% and 27%, the last mostly in a few cases. Cross-sections typically moved under twofold, but at worst by over 10⁵ (in Ge). By the later, fuller set of those repeats, about one in nine distances between the minima, and one in seven Huang–Rhys factors, moved by 10% or more. Searching 26 crossings in all coordinates changed their barriers by about 20% of their mean, and lowered 5 by over 0.1 eV. In a small cell, VASP's HSE06 repeated 172 sums of the two relaxation energies to 0.3% of their mean in the wider gaps, and to 0.5% in the narrower. In one more it ended in another electronic state, and was 55% higher. A barrier that rests on an extended curve is rough. Searching 61 defects again, with three times the random moves, found a lower state at 7 of their 183 stable charges (4%).", "definitions": "Q is the mass-weighted distance along the straight line from the higher charge's minimum (x = 0) to the lower's (x = 1). A charge's relaxation energy is its energy at the other's structure above its own minimum. Its phonon energy is from the cell's curvature along Q about that minimum, and its Huang–Rhys factor counts the phonons in its relaxation. A barrier on the curves is the least classical energy at which the two states meet, with the carrier at its band's edge. Tunnelling or a crossing off the line can make a real activation energy far lower, and a repulsive centre's field adds to it. Marcus's is (released − λ)²/4λ, for the mean relaxation energy λ, where the two are within twofold. A capture is inverted if it releases more than the final charge's relaxation energy. Light's energies are vertical ones, between the level and that band's edge. They're given where they lie in the gap and both charges keep the carrier on the defect, and don't show that it glows. A width is at half height, for a Gaussian. It takes one vibration along the line for all those in the cell, and so is narrower than they would give wherever soft and stiff ones both take part. A cross-section is for direct capture by many phonons alone, into one final structure, and is the coefficient over √(3kT/m), with the density-of-states mass. It leaves out capture through excited or hydrogen-like states, other vibrations, Auger capture and light, so a real one can be far larger. The carrier is taken to be in its band, though many oxides trap holes by themselves. A host's atom between the sites, with an empty site beside it, has sometimes just swung aside by about 1 Å, with its bonds whole. A small v is a vacancy.", "notes_with_values_in_HSE06_unless_they_name_another_method": ["In this host HSE06 traps a hole with no defect, about 0.24 eV from its band's edge. So a defect binds one only by as much as its level is deeper than that.", "Some of these results are doubtful; see the notes after them."], "band_gap_eV": {"HSE06": 4.21, "DD-r²SCAN": 5.54, "HISS": 5.39, "r²SCAN": 3.02}, "level_above_valence_band_eV": {"HSE06": 1.49, "DD-r²SCAN": 2.29, "HISS": 2.12, "r²SCAN": 0.71}, "distance_between_the_minima_u½Å": {"HSE06": 2.64, "DD-r²SCAN": 2.71, "HISS": 2.76, "r²SCAN": 2.35}, "longest_move_of_an_atom_Å": {"HSE06": 0.14, "DD-r²SCAN": 0.15, "HISS": 0.15, "r²SCAN": 0.12}, "part_of_each_relaxation_energy_from_ions_beyond_the_cell_eV": 0.3, "states": [{"charge": -1, "net_spin_μB": 1, "structure_in_HSE06": "One Hf lies between the sites, with 6 O at 2.02 to 2.10 Å. A 4-fold site of Ga is empty, 1.88 Å from the Hf. A 4-fold site of Ga is empty, 1.74 Å from the Hf. The two empty sites are 3.62 Å apart.", "relaxation_is_a_rough_one_from_an_extended_curve_in": "r²SCAN", "relaxation_energy_eV": {"HSE06": 1.08, "DD-r²SCAN": 1.35, "HISS": 1.43, "r²SCAN": 0.58}, "phonon_energy_meV": {"HSE06": 33, "DD-r²SCAN": 34, "HISS": 35, "r²SCAN": 28}, "Huang_Rhys_factor": {"HSE06": 28.0, "DD-r²SCAN": 34.0, "HISS": 36.0, "r²SCAN": 14.0}}, {"charge": -2, "net_spin_μB": 0, "structure_in_HSE06": "One Hf lies between the sites, with 6 O at 2.03 to 2.08 Å. A 4-fold site of Ga is empty, 1.81 Å from the Hf. A 4-fold site of Ga is empty, 1.81 Å from the Hf. The two empty sites are 3.62 Å apart.", "relaxation_energy_eV": {"HSE06": 1.35, "DD-r²SCAN": 1.46, "HISS": 1.52, "r²SCAN": 1.11}, "phonon_energy_meV": {"HSE06": 37, "DD-r²SCAN": 38, "HISS": 38, "r²SCAN": 36}, "Huang_Rhys_factor": {"HSE06": 32.0, "DD-r²SCAN": 34.0, "HISS": 36.0, "r²SCAN": 26.0}}], "electron_capture": {"reaction": "Hf_Ga–v_Ga(-1) + e⁻ → Hf_Ga–v_Ga(-2)", "centre": "repulsive", "energy_released_eV": {"HSE06": 2.72, "DD-r²SCAN": 3.25, "HISS": 3.27, "r²SCAN": 2.31}, "Marcus's_barrier_eV": {"HSE06": 0.47, "DD-r²SCAN": 0.6, "HISS": 0.54, "r²SCAN": 0.64}, "emitted_light_eV": {"HSE06": 1.37, "DD-r²SCAN": 1.79, "HISS": 1.74, "r²SCAN": 1.21}, "its_width_at_0_K_eV": {"HSE06": 0.58, "DD-r²SCAN": 0.6, "HISS": 0.61, "r²SCAN": 0.56}, "absorbed_light_that_frees_the_carrier_eV": {"HSE06": 3.8, "DD-r²SCAN": 4.61, "HISS": 4.69}, "direct_multiphonon_cross_section_at_300_K_cm²": {"HSE06": 6.6e-21, "DD-r²SCAN": 5.9e-23, "HISS": 1.5e-22, "r²SCAN": 2.6e-20}, "its_range_among_the_hybrids_in_decades": 2.0, "in_HSE06": {"coupling_eV_per_u½Å": 0.037, "coupling_taken_at": "Hf_Ga–v_Ga(-1)", "Sommerfeld_factor_at_300_K": 0.029, "coefficient_at_300_K_cm³_per_s": 1.5e-13, "cross_section_cm²": {"150 K": 2.4e-22, "450 K": 6.6e-20}, "its_activation_energy_near_300_K_eV": 0.14}}, "hole_capture": {"reaction": "Hf_Ga–v_Ga(-2) + h⁺ → Hf_Ga–v_Ga(-1)", "centre": "attractive", "energy_released_eV": {"HSE06": 1.49, "DD-r²SCAN": 2.29, "HISS": 2.12, "r²SCAN": 0.71}, "barrier_rests_on_an_extended_curve_in": "HSE06, DD-r²SCAN, HISS and r²SCAN", "barrier_on_the_curves_eV": {"HSE06": 0.02, "r²SCAN": 0.01}, "Marcus's_barrier_eV": {"HSE06": 0.01, "DD-r²SCAN": 0.14, "HISS": 0.07, "r²SCAN": 0.01}, "emitted_light_eV": {"HSE06": 0.4, "DD-r²SCAN": 0.94, "HISS": 0.7}, "its_width_at_0_K_eV": {"DD-r²SCAN": 0.56}, "absorbed_light_that_frees_the_carrier_eV": {"HSE06": 2.84, "DD-r²SCAN": 3.75, "HISS": 3.65, "r²SCAN": 1.81}, "doubts_on_the_cross_section": "A value over 1.1e-14 cm² passes what s-wave scattering allows at 300 K, so it only shows that the capture is very fast.", "direct_multiphonon_cross_section_at_300_K_cm²": {"HSE06": 1.1e-13, "DD-r²SCAN": 1.7e-15, "HISS": 1.6e-14, "r²SCAN": 1.6e-13}, "its_range_among_the_hybrids_in_decades": 1.8, "in_HSE06": {"coupling_eV_per_u½Å": 0.01, "coupling_taken_at": "Hf_Ga–v_Ga(-1)", "Sommerfeld_factor_at_300_K": 56.0, "coefficient_at_300_K_cm³_per_s": 6.4e-07, "cross_section_cm²": {"150 K": 1.9e-13, "450 K": 7.4e-14}, "its_activation_energy_near_300_K_eV": -0.02}}, "agreement_between_methods": {"the_level_lies": {"in the gap's lower half": "HSE06, DD-r²SCAN, HISS and r²SCAN"}, "the_lower_barrier_on_the_curves_is": {"the hole's": "HSE06, DD-r²SCAN, HISS and r²SCAN"}, "the_electron's_capture_is": {"inverted": "HSE06, DD-r²SCAN, HISS and r²SCAN"}, "the_hole's_capture_is": {"inverted": "HSE06, DD-r²SCAN, HISS and r²SCAN"}, "range_of_λ_among_the_hybrids_as_percent_of_its_mean": 19}, "atoms_in_HSE06": {"orbital_that_takes_the_carrier": "By Löwdin's projections at x = 0.5 and one k-point, which can make like atoms differ, it has 73% on O8 (mostly p), 6% on O11 (mostly p) and 6% on O9 (mostly p), and 4% on the half of the atoms that is furthest from the defect.", "bonds_and_near_distances_that_change_most_Å_from_-1_to_-2": ["O8–Ga3 2.071 → 1.933", "O8–Ga2 2.055 → 1.925", "Ga1–O8 2.012 → 1.884", "Ga1–O13 1.917 → 1.996", "O15–Ga3 1.908 → 1.984", "Ga2–O14 1.910 → 1.981", "O2–O1 2.975 → 3.036", "O5–O2 3.039 → 3.086", "O5–O1 3.038 → 3.080"], "shortest_distances_between_a_vacancy's_neighbours_Å": ["O–O 2.97 → 3.04 (3.04 in the perfect crystal)", "O–O 3.06 → 3.04 (3.04 in the perfect crystal)", "O–O 3.04 → 3.08 (2.95 in the perfect crystal)", "O–O 3.04 → 3.09 (2.95 in the perfect crystal)", "O–O 3.11 → 3.08 (2.95 in the perfect crystal)", "O–O 3.11 → 3.09 (2.95 in the perfect crystal)"], "columns": "atom | place at x = 0, in Å from the defect's middle | move to x = 1, in Å | moments at x = 0 and 1, in μB | Bader charges likewise", "about_those_places": "The cell is periodic, and some of these atoms lie nearer to each other, or to the defect's middle, by their images in the next cell than by these places."}, "curves_in_HSE06": {"columns": "x | Q in u½Å | the cell's energy in eV above its own minimum, of Hf_Ga–v_Ga(-1) | of Hf_Ga–v_Ga(-2). Brackets mark a point that the curve leaves out, as one charge's electrons are changing their state there or before it, and a dash one that wasn't obtained.", "points": ["-1.72 | -4.54 | 2.595 | 6.640", "-1.25 | -3.31 | 1.395 | 4.796", "-0.81 | -2.15 | 0.597 | 3.242", "-0.39 | -1.04 | 0.140 | 1.981", "0.00 | 0.00 | 0.000 | 1.055", "0.25 | 0.66 | 0.057 | 0.606", "0.50 | 1.32 | 0.226 | 0.275", "0.75 | 1.98 | 0.499 | 0.070", "1.00 | 2.64 | (0.785) | 0.000", "1.35 | 3.58 | (0.970) | 0.150", "1.71 | 4.51 | – | 0.613", "2.05 | 5.43 | – | 1.415", "2.41 | 6.36 | – | 2.618"]}, "host_crystal": {"primitive_cell_Å": ["0.0000 3.0398 0.0000", "-1.3888 0.0000 5.6410", "6.1283 -1.5199 0.0022"], "supercell_matrix": [[-2, -2, -1], [-4, 1, 0], [1, -1, -2]], "nearest_image_Å": 12.6, "means_over_directions_in_r²SCAN": {"optical_permittivity": 3.78, "static_permittivity": 11.0, "mean_longitudinal_optical_phonon_meV": 80}, "masses_of_one_band_and_valley_in_HSE06": {"electron": {"density_of_states": 0.27, "harmonic_mean": 0.27}, "hole": {"density_of_states": 3.7, "harmonic_mean": 3.6}}}, "notes_on_the_results": {"notes_with_values_in_HSE06_unless_they_name_another_method": ["This Hf_Ga–v_Ga(-1) lies 0.30 eV above the lowest that was found at that charge, and so is metastable. The level between the two charges' lowest states is at 1.79 eV from the valence band's edge.", "In Hf_Ga–v_Ga(-1), Hf has left its site.", "Hf_Ga–v_Ga(-1) is never the lowest charge (a negative U), by at least 0.06 eV: 0 and -2 are equal at 1.84 eV from the valence band's edge.", "In Hf_Ga–v_Ga(-2), Hf has left its site.", "In HSE06 the carrier changes its orbital on the defect between the minima. The curves keep to one orbital, so barriers beyond that change are less sure."]}, "run_times": ["HSE06 relaxation and search for lower electronic states in our DFT code, 4 runs (169 atoms): 24 to 47 s each on one H100.", "HSE06 in our DFT code: both charges' relaxations, the points of both curves, and the searches for lower electronic states (169 atoms): 207 s on one H100.", "HSE06 relaxation of the perfect supercell, and band edges in the primitive cell, in our DFT code (170 atoms): 19 s on one H200.", "HSE06 electron–phonon couplings with the band edges in our DFT code (169 atoms): 170 s on one H100.", "DD-r²SCAN in our DFT code: both charges' relaxations, the points of both curves, and the searches for lower electronic states (169 atoms): 290 s on one H100.", "DD-r²SCAN relaxation of the perfect supercell, and band edges in the primitive cell, in our DFT code (170 atoms): 17 s on one H200.", "HISS in our DFT code: both charges' relaxations, the points of both curves, and the searches for lower electronic states (169 atoms): 319 s on one H100.", "HISS relaxation of the perfect supercell, and band edges in the primitive cell, in our DFT code (170 atoms): 51 s on one H200.", "r²SCAN in our DFT code: both charges' relaxations, the points of both curves, and the searches for lower electronic states (169 atoms): 981 s on 32 vCPUs (AMD EPYC 9755).", "r²SCAN relaxation of the perfect supercell, and band edges in the primitive cell, in our DFT code (170 atoms): 20 s on 32 vCPUs (AMD EPYC)."]}